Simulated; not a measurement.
{"material": "amorphous Si₆₉Al₁₆Ti₁₅ oxide", "family": "silicate glasses and oxynitrides", "design": {"base": "Si", "second": "Al", "second_percent": 16, "third": "Ti", "third_percent": 15, "fourth": null, "fourth_percent": 0, "nitrogen": 0}, "nominal_atomic_percent": {"Al": 5.48, "O": 65.75, "Si": 23.63, "Ti": 5.14}, "method": "The learned potential PET-MAD-S 1.6 cooled 6 melts of about 102 atoms (starting temperature 4000 to 4500 K) at 87 to 98 K/ps, with its pressure corrected to DFT's, to 45% of their starting temperature, and then to 300 K in a few ps. r²SCAN+rVV10 then relaxed each glass's atoms and volume at 0 K. Springs kept the hot anions from pairing. So fast a quench leaves more disorder than a real glass has, and the composition may really crystallise or unmix. VASP then calculated the cells in r²SCAN+rVV10 at one k-point, without spin. A cell counts as relaxed if no force is over 0.15 eV/Å. A learned potential proposes how the ions follow a strain or a field, and directions in which it slides are pinned. That can leave one cell's modulus a fifth too high. The moduli are Voigt's averages, an upper bound. Neighbours are counted within 1.32 times the cation's usual distance to its three nearest anions, and their means are over the cations. The mean bond length averages each kind of bond's median. The formation energy is from the elements' crystals and molecules, whose runs had their own cutoff and k-meshes, with no correction. The electrons' responses are plain r²SCAN's. The spectrum is of independent electrons on a finer mesh, with the empty bands raised by HSE06's shift. Tauc's line is fitted where α is 30,000 to 100,000 per cm, and no gap is given where it ends well below the cells' lowest transitions. The index is at 633 nm, from ε∞ in a finite field, with that spectrum's dispersion.", "check_against_measurements": {"summary": "Against measurements on dense films and bulk glasses of oxides and oxynitrides, this method's mean error, and its root-mean-square error in a change, were: density 1% low and 5% (45 cases); Young's modulus 18% low and 21% (29 cases); index 1% high and 3% (34 cases); dielectric constant κ 3% low and 37% (76 cases); Tauc gap 13% low and 23% (31 cases, and 1 with no value). Over amorphous materials of all sorts, they were 1% high and 2% for 50 bond lengths, and 1% high and 13% for 53 coordination numbers. No formation energy or thermal conductivity was compared.", "properties": {"density": {"bar": "met", "least_change_taken_as_resolved": "12%"}, "Young's modulus": {"bar": "missed, with an error in a change of 21% (23% among films), against a bar of 11% and 64% for predicting no change", "least_change_taken_as_resolved": "26%"}, "refractive index": {"bar": "missed, with an error in a change of 4.1% among films, against a bar of 3.5% and 19% for predicting no change", "least_change_taken_as_resolved": "7%"}, "dielectric constant κ": {"bar": "missed, with an error in a change of 37% (45% among films), against a bar of 15% and 90% for predicting no change", "least_change_taken_as_resolved": "57%"}, "Tauc gap": {"bar": "missed, with an error in a change of 23%, against a bar of 9% and 39% for predicting no change", "least_change_taken_as_resolved": "26%"}, "mean bond length": {"bar": "missed, with an error in a change of 2.7% among films, against a bar of 2% and 22% for predicting no change", "least_change_taken_as_resolved": "4%"}, "mean coordination number": {"bar": "missed, with an error in a change of 13% (15% among films), against a bar of 10% and 69% for predicting no change", "least_change_taken_as_resolved": "17%"}}}, "density_g_per_cm3": {"mean": 2.422, "standard_error": 0.033, "cells": 6}, "youngs_modulus_gpa": {"mean": 68.056, "standard_error": 3.653, "cells": 6}, "refractive_index": {"mean": 1.577, "standard_error": 0.013, "cells": 4}, "static_dielectric_constant": {"mean": 5.287, "standard_error": 0.211, "cells": 4}, "tauc_gap_ev": {"mean": 4.872, "standard_error": 0.145, "cells": 4}, "mean_coordination": {"mean": 4.124, "standard_error": 0.023, "cells": 6}, "mean_bond_length_angstrom": {"mean": 1.681, "standard_error": 0.002, "cells": 6}, "formation_energy_ev_per_atom": {"mean": -3.014, "standard_error": 0.006, "cells": 6}, "reuss_lower_bound_on_youngs_modulus_gpa": 56.326, "neighbours": {"Al": {"O": {"number": 4.147, "median_distance_angstrom": 1.77}}, "O": {"Al": {"number": 0.352, "median_distance_angstrom": 1.77}, "Si": {"number": 1.439, "median_distance_angstrom": 1.62}, "Ti": {"number": 0.359, "median_distance_angstrom": 1.838}}, "Si": {"O": {"number": 4.007, "median_distance_angstrom": 1.62}}, "Ti": {"O": {"number": 4.645, "median_distance_angstrom": 1.838}}}, "spectrum": {"note": "Near and below the gap it includes the defect states that so fast a quench leaves.", "photon_energy_ev": [3.9, 4.4, 4.9, 5.4, 5.9, 6.4, 6.9, 7.4, 7.9], "epsilon_2": [0.006, 0.006, 0.062, 0.191, 0.642, 1.004, 0.959, 0.907, 0.953]}, "notes_on_the_results": {"remarks": ["HSE06's highest filled and lowest empty levels at Γ, which may be a defect's, lie 4.51, 4.77, 4.08, 3.42 eV apart in the cells. It puts the six levels on each side of the gap 1.33 eV further apart, on average, than r²SCAN does.", "Tauc's line is fitted to the cells' mean r²SCAN spectrum of independent electrons, raised by that much, where α is 30,000 to 100,000 cm⁻¹. α first reaches 10,000 cm⁻¹ at 5.05 eV and 100,000 cm⁻¹ at 5.90 eV.", "The cells' own indices are 1.550, 1.601, 1.595, 1.560, and those cells' mean density is 2.428 g/cm³."]}, "run_times": ["melt and quench on the learned potential PET-MAD-S 1.6 (with VASP's single points, to correct its pressure), 6 runs (100 to 102 atoms): 3,544 to 5,283 s each on 4 vCPUs (Intel Xeon).", "r²SCAN+rVV10 relaxation in VASP, 6 runs (100 to 102 atoms): 348 to 1,664 s each on 16 vCPUs (AMD EPYC, Intel Xeon).", "r²SCAN response to a field in VASP, 4 runs (100 to 102 atoms): 905 to 2,235 s each on 16 vCPUs (AMD EPYC, Intel Xeon).", "r²SCAN response to a field in VASP (again, by damped steps, as the Born charges had missed their sum rule), 4 runs (100 to 102 atoms): 2,521 to 3,232 s each on 16 vCPUs (AMD EPYC).", "r²SCAN+rVV10 force constants in VASP, 4 runs (100 to 102 atoms): 647 to 859 s each on 16 vCPUs (AMD EPYC, Intel Xeon).", "r²SCAN+rVV10 elastic constants in VASP, 6 runs (100 to 102 atoms): 823 to 2,060 s each on 16 vCPUs (AMD EPYC, Intel Xeon).", "HSE06 levels in VASP, 4 runs (100 to 102 atoms): 133 to 216 s each on 16 vCPUs (AMD EPYC, Intel Xeon).", "r²SCAN optical spectrum in VASP, 4 runs (100 to 102 atoms): 474 to 1,013 s each on 16 vCPUs (AMD EPYC, Intel Xeon)."]}